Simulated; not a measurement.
{"formula": "CaF2", "space_group": "Fm-3m", "property": "the electronic permittivity and Born charges in a chosen functional, on the same structure", "method": {"name": "the electrons' response, starting from the crystal as relaxed in r²SCAN", "program": "our DFT code", "settings": {"functional": "hse06"}, "run_in": "HSE06", "as_run": ["Our DFT code calculated the response to a field by perturbation theory in HSE06, on the structure from r²SCAN."], "by_quantity": ["birefringence: HSE06, on the structure from r²SCAN, of the electrons alone, at long wavelengths; in size", "electronic permittivity: HSE06, on the structure from r²SCAN", "refractive index: HSE06, on the structure from r²SCAN, of the electrons alone, at long wavelengths"], "in_general": "Perturbation theory in the chosen functional, with no U, gives the electrons' response to a uniform field, with local fields and exchange and correlation. The structure and magnetic order stay the ground state's, so a difference between functionals is the electrons' alone. Against about 20 crystals' measurements, the mean permittivity in PBEsol was typically 10% high, in r²SCAN 4% high and in HSE06 2% off, more at narrow gaps. Our DFT code, or in a repeat VASP, gives the permittivity and the Born charges, and our own scripts impose the crystal's symmetry and the charges' sum rule, and take square roots for the indices."}, "notes": ["Our DFT code calculated the response to a field by perturbation theory in HSE06, on the structure from r²SCAN."], "values": {"electronic_permittivity_in_HSE06": 2.11, "refractive_index_in_HSE06": 1.454, "birefringence_in_HSE06": 0}, "structure": {"cell": {"a": 5.439}, "sites": [["Ca", "4a", 0, 0, 0], ["F", "8c", 0.25, 0.25, 0.25]], "relaxed_in": "r²SCAN", "starting_structure": "a measured one from the Crystallography Open Database"}, "notes_on_the_results": {"notes": ["Electronic permittivity ε∞, with the ions held: 2.11. Well below the gap and above the vibrations, the mean gives a refractive index of 1.454.", "Born charges in e, as means over directions: Ca +2.33, F −1.17."]}, "run_times": {"this_calculation": ["Our DFT code, HSE06 single point (3 atoms, 4×4×4 k-mesh): 2 s on 16 vCPUs (Intel Xeon).", "Our DFT code, HSE06 DFPT permittivity and Born charges with their ground state (3 atoms, 4×4×4 k-mesh): 9 s on 16 vCPUs (Intel Xeon).", "Together these used 2.9 vCPU-minutes."]}}